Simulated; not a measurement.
{"formula": "FeCo3", "space_group": "Pnma", "property": "magnetocrystalline anisotropy and orbital moments", "method": {"name": "r²SCAN with spin–orbit coupling, in the projected form, by second variation, summed by tetrahedra, without the spins' canting", "program": "dft", "known_error": "On 20 ferromagnetic metals in our tests, given their measured structures and orders, it had the measured easy direction for 16 and the anisotropy constant within a factor of two for 10, but another order can reverse its sign. r²SCAN has no unique form for spins that can tilt. On 60 random magnets with small cells, in the DFT code but with smearing, older PAW data and coarser k-meshes, the spin–orbit part in its multicollinear form, which we trust less, differed from the projected form's by a median of 21%, and had the other sign for 6."}, "notes": ["Spin–orbit coupling is added to the collinear state by second variation. In r²SCAN the spin moments within atomic spheres are Fe 2.95, Co1 1.88, Co2 1.90 μB. The magnetic atoms are taken to be those of Fe, Co1 and Co2.", "The anisotropy field is 2K/M, the magnetic hardness is √(K/μ₀M²), and the bound on the energy product is for a coercivity as large as that field.", "The anisotropy is for 0 K, and includes the dipolar energy. We haven't tested the orbital moments against measurements.", "An element's sites are numbered as they come in the structure.", "The remaining notes are on the crystal's structure and ground state.", "r²SCAN puts the magnetic metals Cr, Fe and Co too low in energy beside many of their compounds, so one that has been made can seem unstable, most of all where that element is among its competing phases.", "r²SCAN can give a metal moments that are too large, or that the real one lacks, and can choose the wrong order."], "caution": "The crystal's structure or ground state is in some doubt; see the notes after the results.", "structure": {"cell": {"a": 4.441, "b": 8.162, "c": 4.885}, "sites": [["Fe", "4c", 0.0583, 0.25, 0.1186], ["Co", "4c", 0.0657, 0.25, 0.6218], ["Co", "8d", 0.2413, 0.5046, 0.374]], "relaxed_in": "r²SCAN", "starting_structure": "a calculated one from the Alexandria database"}, "values": {"anisotropy_constant_MJ_per_m3": 0.28, "anisotropy_energy_meV_per_magnetic_atom": 0.019, "easy_axis": "c", "hard_axis": "a", "direction_is_clear_of_the_k_point_error": true, "anisotropy_field_T": 0.33, "magnetic_hardness_parameter": 0.28, "bound_on_the_energy_product_kJ_per_m3": 472, "spin_magnetisation_T": 2.14, "orbital_moments_μB": {"spins along c": {"Fe": 0.062, "Co1": 0.084, "Co2": 0.084}, "spins along b": {"Fe": 0.063, "Co1": 0.089, "Co2": 0.082}}}, "ground_state": {"method": "r²SCAN", "program": "dft", "energy_above_hull_meV_per_atom": 134, "magnetic_order": "ferromagnetic"}, "notes_on_the_results": {"notes": ["The easiest direction is c. Spins along b cost 0.0192 meV per magnetic atom more, and along a, the hardest, 0.0766. The barrier between the first two is K = 0.278 MJ/m³, to within about 0.035 from the k-points and how they are summed.", "In meV per magnetic atom, the energy along b less that along c is made of +0.0206 from spin–orbit coupling in second variation with smearing, −0.0031 from removing the smearing and +0.0018 from the dipolar fields between the atoms (without a sample's shape). Half the change in each element's spin–orbit energy is Fe −0.0054, Co +0.0253. That splits what two elements cause together equally between them, and would add up to the first part if second order were exact.", "Orbital moments are means over a site's atoms, projected on orthogonalised (Löwdin) atomic orbitals, in second variation, and positive where parallel to the atom's spin.", "The dipolar part is summed over the spin density of the run without spin–orbit coupling. It leaves out each atom's field on itself, taking an atom to be all the points that lie nearest to it. With touching spheres as the atoms, it would be +0.0019 meV per magnetic atom, in place of +0.0018.", "In its projected form, r²SCAN sees the spin density only along the direction that is being tested, so a tilt of the spins away from that direction has no exchange field. Symmetry lets the spins cant when they lie along some of these directions. The projected form leaves out the energy of that canting, which can exceed the whole anisotropy, and reverse its sign.", "The finest k-mesh has 1,728 points. The directions' energies are summed on it by tetrahedra, which have no smearing but converge more slowly with the k-mesh. The density, the spin and orbital moments and the elements' shares have a Gaussian smearing of 0.1 eV. The PAW data and the cutoff, of 561 eV, are the defaults of the DFT code.", "The remaining notes are on the crystal's structure and ground state.", "Another structure of this formula, one from the Materials Project in space group Pm-3m, lies 37 meV per atom below the crystal."]}, "run_times": {"this_property": ["r²SCAN single point (16 atoms, 216 k-points, spin-polarised): 25 s on 8 vCPUs (Intel Xeon).", "NumPy and SciPy, dipolar sum over the spin density: 4 s on 8 vCPUs (Intel Xeon).", "r²SCAN single point with force-theorem magnetic anisotropy, continued from the converged state (16 atoms, 216 k-points, 1,728-point k-mesh for the non-self-consistent bands, spin-polarised): 4.3 min on 8 vCPUs (Intel Xeon).", "Together these used 38 vCPU-minutes."]}}